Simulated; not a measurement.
{"formula": "Ni2Pd3Cu4", "space_group": "C2/m", "property": "relaxed structure and formation energy", "method": {"name": "r²SCAN", "program": "dft", "known_error": "On magnetic metals in our tests, it missed measured formation enthalpies by 0.08 eV per atom and volumes by 2% on average. Its competing phases and elements may have used any of our builds. Put on one zero, their energies agreed within 0.13 meV per atom in nine of ten, but about one magnetic run in fifty ended in another state."}, "notes": ["A learned potential took the relaxation's first steps, and DFT finished it. No distortion of lower symmetry was looked for, except any that an order of spins or orbitals brings, so the crystal may be unstable against one.", "The hull is built from a list of measured and predicted phases of these elements, in the same method. Most of those were relaxed by a learned potential and then loosely by DFT, which in a few left the potential's cell as it was.", "In our tests the cohesive energies of 22 transition metals missed by 0.4 eV per atom on average, and a compound carries its elements' errors in proportion.", "The states at the Fermi level are averaged over about 0.1 eV.", "A label such as Pd1 counts that element's sites, in the structure's order.", "The formation energy is relative to ferromagnetic fcc Ni, fcc Pd (ferromagnetic in r²SCAN, unlike the real metal; the moments lower that metal by about 10 meV per Pd atom) and fcc Cu.", "Our list of phases has no other structure of this formula, so none was compared.", "r²SCAN can give a metal moments that are too large, or that the real one lacks, and can choose the wrong order."], "values": {"formation_energy_eV_per_atom": -0.014, "energy_above_hull_meV_per_atom": 80, "cohesive_energy_eV_per_atom": 4.15, "band_gap_eV": 0.0, "states_at_fermi_level_per_eV_per_atom": 0.59, "unenhanced_sommerfeld_coefficient_mJ_per_K2_per_mol_of_atoms": 1.38, "density_g_per_cm3": 10.16, "volume_Å3_per_atom": 12.54, "magnetic_order": "antiferromagnetic", "kind_of_order_is_decided_in_this_method": true, "net_moment_μB_per_formula_unit": 0.0, "dimensions_of_bonding": 3, "is_polar": false, "nearest_neighbours_Å": {"Cu–Cu": 2.56, "Ni–Cu": 2.56, "Ni–Pd": 2.57, "Pd–Cu": 2.57}, "neighbours": {"Ni": "7 Cu (1 at 2.56, 1 at 2.58 and 5 at 2.62 Å) and 5 Pd (2 at 2.57, 2 at 2.59 and 1 at 2.69 Å) [cuboctahedron]", "Pd1": "8 Cu (2 at 2.57, 4 at 2.60 and 2 at 2.61 Å) and 4 Ni at 2.59 Å [cuboctahedron]", "Pd2": "3 Ni (2 at 2.57 and 1 at 2.69 Å), 6 Cu at 2.58 to 2.67 Å and 3 Pd (1 at 2.65 and 2 at 2.66 Å) [cuboctahedron]", "Cu1": "6 Pd at 2.57 to 2.67 Å, 3 Cu (2 at 2.58 and 1 at 2.70 Å) and 3 Ni (1 at 2.58 and 2 at 2.62 Å) [cuboctahedron]", "Cu2": "4 Cu (2 at 2.56 and 2 at 2.58 Å), 4 Ni (1 at 2.56 and 3 at 2.62 Å) and 4 Pd (1 at 2.58, 2 at 2.60 and 1 at 2.61 Å) [cuboctahedron]"}, "shortest_distances_of_other_pairs_Å": {"Ni–Ni": 3.64}, "lowest_mixture_of_other_formulas": [{"formula": "Pd3Cu4", "space_group": "R-3", "share_of_atoms": 0.778, "formation_energy_eV_per_atom": -0.121, "structure_is_from": "Alexandria"}, {"formula": "Ni", "share_of_atoms": 0.222}], "energy_above_that_mixture_meV_per_atom": 80}, "structure": {"cell": {"a": 8.3, "b": 3.679, "c": 7.831, "beta": 109.27}, "sites": [["Ni", "4i", 0.3336, 0, 0.7799], ["Pd", "2a", 0, 0, 0], ["Pd", "4i", 0.331, 0, 0.4358], ["Cu", "4i", 0.004, 0, 0.6735], ["Cu", "4i", 0.3324, 0, 0.1067]], "relaxed_in": "r²SCAN", "before_relaxation": {"source": "a calculated one from the Alexandria database", "space_group": "C2/m", "cell": {"a": 8.377, "b": 3.743, "c": 7.879, "beta": 109.47}, "sites": [["Ni", "4i", 0.3346, 0, 0.7803], ["Pd", "2a", 0, 0, 0], ["Pd", "4i", 0.3306, 0, 0.4365], ["Cu", "4i", 0.0044, 0, 0.6726], ["Cu", "4i", 0.333, 0, 0.1073]]}}, "run_times": {"relaxation_and_ground_state": ["The learned potential PET-OMat, first guess at the structure, which DFT may not use (9 atoms): 11 s on 4 vCPUs (Intel Xeon).", "r²SCAN single point, 2 runs (9 atoms): 19 s (480 k-points, light settings) and 21 s (100 k-points, spin-polarised) on 4 vCPUs (Intel Xeon).", "r²SCAN single point, 17 runs (spin-polarised): from 15 s (9 atoms, 512 k-points, light settings) to 79 s (18 atoms, 432 k-points) on 16 vCPUs (Intel Xeon), summing to 11 min.", "r²SCAN relaxation, 2 runs (spin-polarised, 5 steps): 29 s (9 atoms, 320 k-points) and 2.9 min (18 atoms, 432 k-points) on 16 vCPUs (Intel Xeon).", "r²SCAN single point with band energies, 2 runs (18 atoms, 432 k-points, bands at 143 k-points, spin-polarised): 66 s to 1.7 min each on 16 vCPUs.", "Together these used 4.7 vCPU-hours."]}}